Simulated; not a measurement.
{"formula": "Sr2Pd3P3", "space_group": "Immm", "property": "electric field gradients and quadrupole couplings", "method": {"name": "r²SCAN", "program": "dft", "known_error": "In our tests on 74 crystals, 83 quadrupole couplings of various elements lay typically 10% from the measured ones, and within 25% four times in five, though small ones can be far off."}, "notes": ["The gradients are for atoms at rest. Vzz is the tensor's principal value of largest size. A coupling is the size of eQVzz/h, for the isotope's tabulated quadrupole moment Q (Stone, IAEA, INDC(NDS)-0833, 2021). A site's number counts its element's sites in the structure's order.", "The remaining notes are on the crystal's structure and ground state.", "A measured crystal that otherwise matches it is reported with a distortion to a lower symmetry, which the calculated one lacks."], "caution": "Some of these results are doubtful; see the notes after them.", "structure": {"cell": {"a": 4.201, "b": 4.242, "c": 34.35}, "sites": [["Sr", "4i", 0, 0, 0.1775], ["Sr", "4j", 0.5, 0, 0.0727], ["Pd", "2a", 0, 0, 0], ["Pd", "2c", 0.5, 0.5, 0], ["Pd", "4j", 0.5, 0, 0.2507], ["Pd", "4j", 0.5, 0, 0.3899], ["P", "4i", 0, 0, 0.2887], ["P", "4i", 0, 0, 0.3544], ["P", "4j", 0.5, 0, 0.46]], "relaxed_in": "r²SCAN", "starting_structure": "a measured one from the Crystallography Open Database"}, "values": {"sites": {"Sr1": {"Vzz_1e21_V_per_m2": 1.86, "asymmetry": 0.34, "Vzz_axis": "along a", "isotope": "87Sr", "quadrupole_coupling_size_MHz": 13.7, "highest_NQR_line_MHz": 2.26}, "Sr2": {"Vzz_1e21_V_per_m2": 1.0, "asymmetry": 0.21, "Vzz_axis": "along a", "isotope": "87Sr", "quadrupole_coupling_size_MHz": 7.39, "highest_NQR_line_MHz": 1.23}, "Pd1": {"Vzz_1e21_V_per_m2": null}, "Pd2": {"Vzz_1e21_V_per_m2": null}, "Pd3": {"Vzz_1e21_V_per_m2": null}, "Pd4": {"Vzz_1e21_V_per_m2": null}, "P1": {"Vzz_1e21_V_per_m2": 5.13, "asymmetry": 0.32}, "P2": {"Vzz_1e21_V_per_m2": 7.2, "asymmetry": 0.48}, "P3": {"Vzz_1e21_V_per_m2": 2.39, "asymmetry": 0.1}}}, "ground_state": {"method": "r²SCAN", "program": "dft", "energy_above_hull_meV_per_atom": 0, "magnetic_order": "none"}, "notes_on_the_results": {"notes": ["In 10²¹ V/m², Vzz comes out as +6.86 (asymmetry 0.15) at Pd1, +5.92 (asymmetry 0.02) at Pd2, +2.05 (asymmetry 0.63) at Pd3 and +17.3 (asymmetry 0.09) at Pd4. That isn't given as a value, since it's what is left of large parts that cancel, on which our codes have disagreed.", "At P1, P2 and P3, a coarser mesh of k-points may change the gradient by up to a quarter, or by 0.04 × 10²¹ V/m² where it is small.", "The remaining notes are on the crystal's structure and ground state.", "The crystal's relaxation began in space group Pmmm with 32 atoms in the primitive cell, and ended within 0.03 Å of the higher symmetry of space group Immm."]}, "run_times": {"this_property": ["r²SCAN single point with electric field gradients, 2 runs (16 atoms): 14 s (288 k-points) and 26 s (675 k-points) on 16 vCPUs (AMD EPYC)."]}}